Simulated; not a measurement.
{"property": "adsorption energy beyond DFT", "adsorbate": "HfCl4", "adsorbate_name": "hafnium tetrachloride", "adsorbate_formula": "Cl4Hf", "surface": "a free monolayer of MoS₂", "series": ["Adsorption of compounds of Hf on a free monolayer of MoS₂, changing the ligands", "Adsorption of the compounds MCl4 on a free monolayer of MoS₂, changing the central atom M", "Adsorption of HfCl4 on layered materials, changing the material"], "definition": "The energy of the slab with one adsorbate, less those of the relaxed clean slab and the free adsorbate, so that a negative one means binding. It has no zero-point, thermal or spin–orbit term.", "slab": "The sheet has the bulk crystal's lattice, and one atom is held so that it can't drift. Its cell has 32 S and 16 Mo, and one adsorbate on one side, which is 0.72 per nm².", "structures": "A value beyond DFT is from single points on r²SCAN+rVV10's lattice and structures, and not at its own minimum. The structure with the adsorbate is the lowest found in which it stays whole, from poses that learned potentials proposed. No atom of it is within bonding distance of the surface, and it has no ordinary hydrogen bond.", "methods": {"RPA": "Exact exchange and the RPA's correlation on PBEsol's orbitals, with PAW, cutoffs of 570 eV for the orbitals and 200 eV for the response, and the DFT code's own corrections for that cutoff and for the mesh. It takes the whole slab, without spin, in a cell 20 Å high, with the k-point (0.5, 0.5), and the free adsorbate in a box. rSE adds renormalised single excitations.", "the functionals": "Plane-wave PAW DFT, with a dipole correction and Gaussian smearing of 0.01 eV, extrapolated to none. r²SCAN+rVV10 relaxed the slabs at a cutoff of 570 eV with a shifted 2×2 mesh. rev-vdW-DF2, RPBE-D3, HSE06-D3 and ωB97M-V are self-consistent single points on those structures, at 510 eV (570 for ωB97M-V). D3 is the dftd3 library's, with zero damping for RPBE and Becke–Johnson damping for HSE06. The free adsorbate is in a box, at Γ. The DFT code's cutoffs are the middle of a smooth edge, and its single points have its search for lower electronic states. The slab's runs have no spin, and that with the adsorbate was tested for a magnetic state."}, "known_errors": {"beyond DFT": "This sort of face and adsorbate is unchecked against measurements. rSE can overshoot in bonds to a metal with an empty d shell, as it did by 0.23 eV (29%) against 13 measurements on TiO₂. In 76 adsorptions on covalent faces, mostly weak ones (with a median of 0.4 eV), correcting a cluster to CCSD(T) moved RPA+rSE by 0.03 eV (6%) on average, and the RPA alone lay 0.09 eV (17%) from the result. In tests of convergence alone, a finer mesh or a higher response cutoff moved the RPA by 0.01 eV (1%) on average.", "the functionals": "Against 9 measured energies of hydrocarbons, N₂ and CO on graphite or graphene, r²SCAN+rVV10 passed our check. It missed them by 0.01 eV on average (3% of their mean), and changes between like cases by 0.02 eV (7%). The other methods' errors in the energies were 6% in rev-vdW-DF2 and 6% in RPBE-D3. None of those adsorbates had Cl or Hf, so this case counts as unchecked. In 76 adsorptions of molecules on silicon and, less often, its oxide and nitride, mostly weak ones, the mean differences from our values corrected to CCSD(T) were 8% (0.05 eV) for r²SCAN+rVV10, 10% for rev-vdW-DF2, 12% for ωB97M-V, 15% for RPBE-D3 and 17% for HSE06-D3. In 70 random cases, two searches that were at least as thorough as this one differed by over 0.05 eV in five (by up to 1.2 eV, or about 50%), and in a sixth only one of them found a minimum with the molecule whole. So a lower structure is missed in a few per cent or more. In 25 cases, 1.3 to 2 times the area moved the energy by 0.02 eV on average (1%), and 0.19 at most. In 27 cases on nine crystalline faces, a slab half as thick again moved it by 0.01 eV on average (1%) and 0.08 at most, but on rutile TiO₂(110) the thickness moved it by up to 0.3 eV (12%)."}, "adsorption_energy_eV": {"RPA+rSE": -0.46, "RPA": -0.4, "r²SCAN+rVV10": -0.44, "rev-vdW-DF2": -0.42, "RPBE-D3": -0.49, "HSE06-D3": -0.76, "ωB97M-V": -0.54}, "agreement": "All the methods agree on the sign.", "parts_of_RPA+rSE_eV": {"without_correlation": 0.43, "RPA_correlation": -0.83, "single_excitations": -0.06}, "structure": {"about": "In Å, from the slab's nearest atom, with z along the outward normal.", "cell_ang": [[12.693, 0.0, 0.0], [-6.346, 10.992, 0.0], [0.0, 0.0, 24.0]], "adsorbate": ["Hf -3.18 0.00 3.92", "Cl -3.18 -2.19 3.22", "Cl -5.08 1.10 3.22", "Cl -3.18 0.00 6.21", "Cl -1.27 1.10 3.22"], "nearest_atoms_of_the_slab": ["S 0.00 0.00 0.00", "S -1.59 -2.75 0.00", "S -4.76 2.76 0.00", "S -1.59 2.76 0.00", "S -4.77 -2.75 0.00", "S -6.36 0.00 0.00", "S -3.18 0.00 0.01", "S 1.58 2.75 0.00", "S -3.18 -5.49 0.00", "S -7.94 2.75 0.00"]}, "run_times": ["the RPA on PBEsol's orbitals, in the DFT code, 2 runs (48 to 53 atoms): 52 to 58 s each on one H100.", "the RPA on PBEsol's orbitals, for the free adsorbate, in the DFT code (5 atoms): 23 s on one H100."]}